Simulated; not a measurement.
{"formula": "Rh5Zn", "space_group": "Cmmm", "property": "plasma frequency and Fermi velocity", "method": {"name": "r²SCAN", "program": "The DFT code and BoltzTraP2 26.3.1", "known_error": "In our tests on 28 metals, its plasma frequencies missed the measured ones by 13% in the median and were mostly too high, most of all in the magnets Fe and FeSn, at 1.7 and 2.6 times the measured."}, "notes": ["BoltzTraP2 interpolated the bands from 2621 irreducible k-points. The sums over the Fermi surface are at 300 K, without spin–orbit coupling. The plasma frequency is Drude's, unscreened. All electrons are taken to have one mean free path λ, which isn't calculated. Correlations that make electrons heavier are left out.", "These are the figures of the magnetic order that is given, and can change much with that order."], "caution": "The crystal's structure or ground state is in some doubt; see the notes after the results.", "structure": {"cell": {"a": 3.796, "b": 11.463, "c": 3.779}, "sites": [["Rh", "2a", 0, 0, 0], ["Rh", "4i", 0, 0.334, 0], ["Rh", "4j", 0, 0.1694, 0.5], ["Zn", "2c", 0.5, 0, 0.5]], "relaxed_in": "r²SCAN", "starting_structure": "a calculated one from the Alexandria database"}, "values": {"plasma_frequency_eV": 4.79, "rms_fermi_velocity_1e5_m_per_s": 3.12, "resistivity_times_mean_free_path_1e-16_ohm_m2": 7.45, "lowest_plasma_frequency_eV": 3.84, "highest_plasma_frequency_eV": 5.35, "resistivity_times_mean_free_path_along_best_axis_1e-16_ohm_m2": 5.88, "resistivity_times_mean_free_path_along_worst_axis_1e-16_ohm_m2": 11.1, "spin_polarisation_of_current_percent": 4}, "ground_state": {"method": "r²SCAN", "program": "dft", "energy_above_hull_meV_per_atom": 59, "magnetic_order": "ferromagnetic", "kind_of_order_is_decided_in_this_method": false}, "notes_on_the_results": {"notes": ["The plasma frequency is 5.35 eV along c, 5.05 along a and 3.84 along b, with a root mean square of 4.79.", "The resistivity times λ is 5.88 × 10⁻¹⁶ Ω m² along c, 7.02 along a and 11.1 along b, with a harmonic mean of 7.45.", "The mean plasma frequency is 3.45 eV for the majority spin and 3.33 eV for the minority spin, which add in squares. In these sums the two spins have 0.62 and 0.62 states per eV and atom, with root-mean-square velocities of 3.17 and 3.06 × 10⁵ m/s. With one relaxation time, the current's spin polarisation is 4%, in favour of the majority spin.", "The remaining notes are on the crystal's structure and ground state.", "The magnetic order is undecided, since the lowest states are too close to rank with confidence. DFT often gives a metal weak moments that the real one lacks, so this one's may not be real."]}, "run_times": {"this_property": ["r²SCAN single point with band energies, 11 runs (6 atoms, 972 k-points, spin-polarised): from 8 s (bands at 375 k-points) to 34 s (bands at 655 k-points) on 16 vCPUs, summing to 4.3 min.", "BoltzTraP2, band interpolation and Boltzmann transport, 4 runs (6 atoms, 17 bands): from 8 s (156 irreducible k-points) to 45 s (2,621 irreducible k-points) on 4 vCPUs (Intel Xeon), summing to 80 s.", "Together these used 74 vCPU-minutes."]}}